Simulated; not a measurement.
{"formula": "BaAg9Zn3", "space_group": "C2/m", "property": "electric field gradients and quadrupole couplings", "method": {"name": "r²SCAN", "program": "dft", "known_error": "In our tests on 74 crystals, 83 quadrupole couplings of various elements lay typically 10% from the measured ones, and within 25% four times in five, though small ones can be far off."}, "notes": ["The gradients are for atoms at rest. Vzz is the tensor's principal value of largest size. A coupling is the size of eQVzz/h, for the isotope's tabulated quadrupole moment Q (Stone, IAEA, INDC(NDS)-0833, 2021). A site's number counts its element's sites in the structure's order."], "caution": "Some of these results are doubtful; see the notes after them.", "values": {"sites": {"Ba": {"Vzz_1e21_V_per_m2": 2.62, "asymmetry": 0.74, "isotope": "137Ba", "quadrupole_coupling_size_MHz": 15.0, "highest_NQR_line_MHz": 8.13}, "Ag1": {"Vzz_1e21_V_per_m2": 10.6, "asymmetry": 0.13}, "Ag2": {"Vzz_1e21_V_per_m2": -5.38, "asymmetry": 0.29}, "Ag3": {"Vzz_1e21_V_per_m2": 4.72, "asymmetry": 0.65}, "Zn1": {"Vzz_1e21_V_per_m2": -4.88, "asymmetry": 0.46, "Vzz_axis": "at 37° to its shortest bond (to Ag)", "isotope": "67Zn", "quadrupole_coupling_size_MHz": 14.4, "highest_NQR_line_MHz": 4.16}, "Zn2": {"Vzz_1e21_V_per_m2": 1.59, "asymmetry": 0.9, "Vzz_axis": "at 57° to its shortest bond (to Zn)", "isotope": "67Zn", "quadrupole_coupling_size_MHz": 4.7, "highest_NQR_line_MHz": 1.26}}}, "structure": {"cell": {"a": 5.325, "b": 13.881, "c": 6.986, "beta": 108.92}, "sites": [["Ba", "2a", 0, 0, 0], ["Ag", "2c", 0, 0, 0.5], ["Ag", "8j", 0.0951, 0.383, 0.2287], ["Ag", "8j", 0.1484, 0.1801, 0.3479], ["Zn", "2d", 0, 0.5, 0.5], ["Zn", "4e", 0.25, 0.25, 0]], "relaxed_in": "r²SCAN", "starting_structure": "a calculated one from the Alexandria database"}, "ground_state": {"method": "r²SCAN", "program": "dft", "energy_above_hull_meV_per_atom": 17, "magnetic_order": "none"}, "notes_on_the_results": {"notes": ["At Zn2, a coarser mesh of k-points changes the gradient by 8%.", "At Ba, Ag1, Ag2 and Ag3, a coarser mesh of k-points may change the gradient by up to a quarter, or by 0.04 × 10²¹ V/m² where it is small.", "Where the asymmetry is near 1, Vzz's sign and axis say little."]}, "run_times": {"this_property": ["r²SCAN single point with electric field gradients, 2 runs (13 atoms): 21 s (420 k-points) and 27 s (756 k-points) on 16 vCPUs (AMD EPYC)."]}}